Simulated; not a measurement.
{"material": "amorphous Zn₇₆Mg₂₄ oxide", "nominal_atomic_percent": {"Mg": 12.0, "O": 50.0, "Zn": 38.0}, "how_its_cells_were_made": "The learned potential PET-MAD-S 1.6 cooled 6 melts of about 100 atoms (starting temperature 2200 to 2700 K) at 49 to 58 K/ps, with its pressure corrected to DFT's, to 45% of their starting temperature, and then to 300 K in a few ps. VASP, in r²SCAN+rVV10 without spin, then relaxed each glass's atoms and volume at 0 K. Springs kept the hot anions from pairing. So fast a quench leaves more disorder than a real glass has, and the composition may really crystallise or unmix.", "cell": "Number 2 of 6. One cell's values scatter about the glass's.", "atoms_in_the_cell": {"Mg": 12, "O": 50, "Zn": 38}, "structure": {"method": "A learned potential's quench, last relaxed in r²SCAN+rVV10 by our DFT code.", "cubic_cell_side_angstrom": 10.672, "positions_angstrom": {"Mg": [[3.15, 2.33, 0.7], [8.16, 3.23, 8.43], [8.63, 9.51, 1.91], [10.44, 6.63, 10.2], [6.33, 1.17, 1.19], [9.83, 9.06, 7.74], [4.52, 10.37, 9.68], [1.39, 2.93, 3.83], [9.15, 9.48, 4.71], [2.89, 7.92, 0.09], [5.67, 4.1, 0.67], [7.19, 4.41, 3.19]], "O": [[5.21, 0.78, 2.81], [0.06, 7.4, 8.37], [6.49, 0.24, 5.72], [5.27, 3.12, 5.2], [6.67, 5.84, 0.54], [2.16, 8.66, 6.41], [9.87, 8.35, 3.26], [8.15, 7.85, 5.42], [8.79, 4.7, 7.21], [8.24, 0.04, 3.47], [1.62, 4.79, 2.89], [6.49, 3.67, 9.39], [10.02, 4.88, 0.24], [3.88, 6.98, 1.5], [3.61, 3.3, 7.96], [8.03, 3.2, 4.44], [10.62, 5.63, 5.39], [8.97, 7.95, 0.1], [5.3, 0.67, 8.16], [10.43, 10.38, 1.38], [10.29, 10.08, 6.12], [3.46, 6.45, 4.66], [7.65, 10.6, 0.43], [1.04, 4.56, 8.44], [3.18, 6.77, 9.1], [8.86, 5.52, 2.83], [1.05, 7.65, 0.65], [9.28, 2.49, 9.82], [2.66, 9.59, 9.55], [2.53, 9.34, 2.81], [3.26, 0.66, 5.39], [4.74, 1.41, 0.04], [7.11, 8.15, 2.25], [6.54, 5.7, 4.63], [4.95, 4.33, 2.69], [1.48, 1.96, 10.46], [2.31, 3.7, 5.41], [6.46, 6.52, 7.8], [1.2, 1.35, 7.41], [10.54, 2.28, 4.95], [8.24, 1.82, 7.15], [10.17, 2.72, 2.19], [2.43, 1.85, 2.53], [10.41, 10.29, 9.15], [5.12, 8.71, 4.24], [3.67, 4.18, 0.2], [5.46, 8.64, 10.13], [7.92, 9.3, 8.14], [5.02, 8.7, 7.07], [7.05, 3.0, 1.63]], "Zn": [[7.39, 5.64, 6.3], [7.43, 8.95, 10.0], [0.81, 8.76, 2.41], [3.24, 5.16, 1.86], [1.97, 8.06, 8.18], [6.9, 8.3, 6.83], [1.79, 5.51, 4.78], [6.76, 5.58, 9.35], [0.73, 1.32, 1.53], [1.66, 3.2, 7.21], [4.95, 2.54, 3.34], [8.28, 6.69, 1.42], [9.55, 3.9, 5.44], [3.31, 0.29, 3.39], [4.72, 4.98, 4.65], [0.34, 3.43, 9.88], [3.82, 8.04, 5.72], [5.69, 7.5, 1.08], [9.11, 1.78, 3.55], [6.66, 7.53, 4.03], [7.14, 0.31, 7.65], [3.02, 4.81, 9.11], [6.32, 10.28, 3.9], [9.51, 6.75, 4.25], [10.56, 4.77, 2.13], [3.7, 7.89, 3.17], [1.61, 10.47, 6.13], [10.51, 5.76, 7.37], [0.12, 9.13, 10.58], [1.52, 0.51, 9.14], [10.04, 1.29, 6.6], [3.74, 2.49, 6.14], [4.88, 7.51, 8.58], [8.75, 3.31, 0.83], [9.19, 0.64, 10.24], [4.69, 10.55, 6.45], [6.95, 2.12, 5.58], [5.01, 2.44, 8.97]]}}, "density": {"method": "The volume that VASP's r²SCAN+rVV10 gave after the learned potential's quench.", "known_error": "It was 4% from the measured density (root mean square) in 45 oxide glasses and dense films.", "g_per_cm3": 4.89}, "thermal_conductivity": {"method": "Calculated by the harmonic theory of Allen and Feldman, in r²SCAN+rVV10 without spin, by our plane-wave PAW DFT code. That relaxed the cell's atoms again at its volume, to 0.003 eV/Å, and found its force constants by perturbation theory, at 500 eV and Γ. They were interpolated to 4×4×4 wavevectors, with the long-ranged forces of the Born charges. A mode's diffusivity sums its couplings to the others by the heat flux, and we gave that sum's delta function a Gaussian's standard deviation of 1 meV, which is four spacings of the lower half of the modes. The modes have Bose–Einstein statistics, and the structure is frozen at every temperature. Anharmonicity, the long free paths of sound waves, any electrons' heat and a film's interfaces are left out.", "known_error": "It usually reads low, and it failed its check on films. For about 55 bulk oxide glasses at room temperature, it gave a median 0.8 of the measured value, and 0.65 to 1.1 for eight in ten. About a quarter of those were measured as diffusivities, which we multiplied by our own heat capacities. For 19 oxide and nitride films the median was 0.8 too, but that range was 0.5 to 1.6, and it predicted the changes between one laboratory's films no better than assuming none. In–Zn and In–Ga–Zn oxides read 0.45 to 0.75, and no oxide of Hf or Zr could be checked. Other temperatures are nearly unchecked, and the cold values can be much lower still, as Si₃N₄'s was at 100 K.", "at_300_k_w_per_m_k": 0.784, "along_x_y_and_z_at_300_k_w_per_m_k": [0.801, 0.769, 0.782], "by_temperature_w_per_m_k": {"100 K": 0.451, "150 K": 0.584, "200 K": 0.677, "250 K": 0.74, "300 K": 0.784, "400 K": 0.837, "500 K": 0.865, "600 K": 0.882}}, "dielectric_response": {"method": "Perturbation theory in r²SCAN+rVV10 by our DFT code, on a shifted 2×2×2 mesh, with the ions' part from the harmonic modes at Γ. One soft mode can dominate that part in a cell.", "known_error": "These weren't themselves checked against measurements. In 356 oxide cells both constants were a median 2% above those of a method in VASP, whose static constant erred by about 25% against measured oxides. That one was 1.6 to 1.8 times too high for five of nine films with much La or Zr, and only 0.4 to 0.6 of the four highest measured constants, those of Nb₂O₅, SrTa₂O₆, LaLuO₃ and a bismuth borate.", "electronic_dielectric_constant": 3.88, "static_dielectric_constant": 11.4, "mean_born_charges_e": {"Mg": 1.97, "O": -2.0, "Zn": 2.01}}, "run_times": ["r²SCAN+rVV10 relaxation, perturbation theory with a field and Allen–Feldman sums in our DFT code (100 atoms): 580 s on 16 vCPUs (AMD EPYC)."]}